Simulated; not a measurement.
{"formula": "CoAs3", "space_group": "Im-3", "property": "the elastic constants, and the bulk, shear and Young's moduli", "method": {"name": "small strains, starting from the crystal as relaxed in optB86b-vdW", "program": "VASP 6.6.1", "run_in": "optB86b-vdW", "as_run": ["VASP strained the relaxed crystal, in optB86b-vdW."], "in_general": "The cell is strained slightly along each independent direction, its atoms are relaxed, and the elastic constants are read from the stresses, in the ground state's own method and magnetic order. The moduli are Hill's means for a dense polycrystal at 0 K. They say how a perfect crystal gives at first, and nothing of when it yields or breaks. Our DFT code, VASP or ABINIT gives the forces and stresses, and our own scripts fit the constants to them. Outside our DFT code they also relax the atoms, and they correct VASP's stress for its cutoff."}, "notes": ["VASP strained the relaxed crystal, in optB86b-vdW."], "values": {"bulk_modulus_in_GPa": 120, "shear_modulus_in_GPa": 87, "Young's_modulus_in_GPa": 211}, "structure": {"cell": {"a": 8.216}, "sites": [["Co", "8c", 0.25, 0.25, 0.25], ["As", "24g", 0, 0.1517, 0.3409]], "relaxed_in": "optB86b-vdW", "starting_structure": "a measured one from the Crystallography Open Database"}, "notes_on_the_results": {"notes": ["Elastic constants in GPa (atoms relaxed under strains of about 2%): C₁₁ = 255, C₁₂ = 52.2, C₄₄ = 79.2.", "A polycrystal, by Hill's mean: bulk modulus 120 GPa, shear modulus 87.4 GPa, Young's modulus 211 GPa, Poisson's ratio 0.21."]}, "run_times": {"this_calculation": ["The learned potential PET-OMat, finite-difference Hessian to precondition DFT's relaxation, 2 runs (16 atoms): 9 s each on 4 vCPUs (AMD EPYC).", "VASP, optB86b-vdW relaxation in a fixed cell for the elastic constants, 2 runs (16 atoms, 8×8×8 k-mesh, 3 steps): 18 to 28 min each on 32 vCPUs (AMD EPYC).", "Together these used 25 vCPU-hours."]}}